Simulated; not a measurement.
{"formula": "PrPm3Sm2N6", "space_group": "C2/m", "property": "Bader charges", "method": {"name": "r²SCAN, with Bader's analysis of the density", "program": "our DFT code", "known_error": "In our tests on ten compounds of lanthanides with 4f in the core, our DFT code's charge on the lanthanide was 0.03 to 0.08 e higher than VASP's, and no other element's differed by more."}, "notes": ["A Bader charge is not an oxidation state: in a salt it's usually smaller, and in an alloy it also counts how the atoms share the space.", "Our own script averages the atoms' charges, and gives any maximum of the density on a bond between two like atoms of a non-metal or metalloid to those atoms.", "The remaining notes are on the crystal's structure and ground state.", "Pr, Pm and Sm are calculated as trivalent, with their 4f electrons held in the core, so those moments and levels are left out. Their PAW files are pslibrary's, regenerated with an added f projector that was set by agreement with VASP.", "Sm's empty 4f level may really lie below the conduction band, and narrow the gap."], "caution": "The crystal's structure or ground state is in some doubt; see the notes after the results.", "values": {"mean_charges_e": {"Pr": 1.84, "Pm": 1.85, "Sm": 1.86, "N": -1.85}, "mean_basin_volumes_Å3": {"Pr": 18.0, "Pm": 16.9, "Sm": 16.5, "N": 16.3}}, "structure": {"cell": {"a": 6.253, "b": 10.831, "c": 6.252, "beta": 109.46}, "sites": [["Pr", "2a", 0, 0, 0], ["Pm", "2d", 0, 0.5, 0.5], ["Pm", "4h", 0, 0.1675, 0.5], ["Sm", "4g", 0, 0.3335, 0], ["N", "4i", 0.2549, 0, 0.7501], ["N", "8j", 0.2475, 0.331, 0.7497]], "relaxed_in": "r²SCAN", "starting_structure": "a calculated one from the Alexandria database"}, "ground_state": {"method": "r²SCAN", "program": "our DFT code", "energy_above_hull_meV_per_atom": 5, "magnetic_order_without_4f_moments": "none"}, "notes_on_the_results": {"notes": ["The remaining notes are on the crystal's structure and ground state.", "In r²SCAN, a gap as narrow as this crystal's is often half the real one, or less."]}, "run_times": {"this_property": ["Our DFT code, r²SCAN single point with Bader charges (12 atoms, 192 k-points): 41 s on 4 vCPUs (AMD EPYC)."]}}